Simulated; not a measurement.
{"formula": "AcScIrO6", "space_group": "P312", "property": "magnetic ground state among collinear orders", "method": {"name": "r²SCAN", "program": "dft", "known_error": "On insulators without a U in our tests, it told rightly whether a magnet has a net moment or is an antiferromagnet in 124 of 135, missed measured ordered moments by 0.4 μB on average, and gave an order to 9 of 22 that really have none."}, "notes": ["The moments are spins alone, and a site's is that within a sphere whose radius is about 0.4 of its atom's shortest bond. That holds only a third to three quarters of a 4d or 5d ion's spin.", "The values with spin–orbit coupling rest on a further run, with no atom moved and the spins started along c. All the others leave it out.", "With spin–orbit coupling a gap in r²SCAN is usually too narrow, so it needn't be nearer the real one than the gap without.", "The magnetic orders were compared without spin–orbit coupling, which is strong on Ir, and can change which is lowest."], "caution": "Some of these results are doubtful; see the notes after them.", "values": {"magnetic_order": "antiferromagnetic", "kind_of_order_is_decided_in_this_method": true, "net_moment_μB_per_formula_unit": 0.0, "site_moments_μB": {"Ir": [1.17, -1.17], "O": [0.17, -0.17]}, "with_spin_orbit": {"sizes_of_spin_moments_μB": {"Ir": 1.11, "O": 0.16}}, "without_it_on_the_same_k_points": {"sizes_of_spin_moments_μB": {"Ir": 1.17, "O": 0.17}}, "list_of_orders": [{"order": "the ground state's order (spins opposed in 2/3 of the Ir–Ir pairs at 5.32 Å and all at 5.35 Å)", "energy_meV_per_magnetic_atom": -22}, {"order": "spins opposed in none of the Ir–Ir pairs at 5.32 Å and all at 5.35 Å", "energy_meV_per_magnetic_atom": -18.6}, {"order": "spins opposed in 2/3 of the Ir–Ir pairs at 5.32 Å and none at 5.35 Å", "energy_meV_per_magnetic_atom": -18.2}, {"order": "parallel spins", "energy_meV_per_magnetic_atom": 0}]}, "structure": {"cell": {"a": 5.318, "c": 5.347}, "sites": [["Sc", "1a", 0, 0, 0], ["Ac", "1d", "1/3", "2/3", 0.5], ["Ir", "1e", "2/3", "1/3", 0], ["O", "6l", 0.3565, 0.0488, 0.794]], "relaxed_in": "r²SCAN", "starting_structure": "a calculated one from the Alexandria database"}, "ground_state": {"method": "r²SCAN", "program": "dft", "energy_above_hull_meV_per_atom": 9}, "notes_on_the_results": {"notes": ["By their coarse meshes of k-points, the list's energies can be several meV off.", "Spins are opposed in 2/3 of the Ir–Ir pairs at 5.32 Å and in all at 5.35 Å. The spins form alternating (101) layers, 3.5 Å apart.", "This is the lowest state found from five collinear starts. The list's distances and energies, per Ir, are from rougher runs with fewer k-points, on the structure relaxed from parallel spins. With the full k-points, and relaxed only where that promised a gain, this state lies 22 meV per Ir below parallel spins. Relaxing this order promised next to no gain, so its structure is the one to which the parallel start relaxed. The list leaves out the state without moments, which lies at +660.", "Without a U, the gap in r²SCAN of a compound with moments on an open d shell can be several times too narrow."]}}